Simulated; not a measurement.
{"formula": "Li2EuSiO4", "space_group": "P3_121", "property": "magnetic ground state among collinear orders", "method": {"name": "r²SCAN", "program": "dft", "known_error": "On compounds whose moments are Eu's in our tests, it told rightly whether a magnet has a net moment or is an antiferromagnet in 40 of 65, gave a net moment to 25 of the 51 antiferromagnets, and gave moments to all 6 that have no magnetic order. Its competing phases and elements may have used one too. Put on one zero, their energies agreed within 0.13 meV per atom in nine of ten, but about one magnetic run in fifty ended in another state."}, "notes": ["The moments are spins alone, and a site's is that within a sphere whose radius is about 0.4 of its atom's shortest bond.", "r²SCAN can make the volume of a compound of divalent Eu 5% too small.", "r²SCAN puts europium's filled 4f states too high, so the real gap may be much wider than r²SCAN's."], "caution": "Some of these results are doubtful; see the notes after them.", "values": {"magnetic_order": "ferromagnetic", "kind_of_order_is_decided_in_this_method": true, "net_moment_μB_per_formula_unit": 7.0, "magnetisation_T": 0.91, "site_moments_μB": {"Eu": 6.77}, "list_of_orders": [{"order": "parallel spins", "energy_meV_per_magnetic_atom": 0}, {"order": "spins opposed in 2/3 of the Eu–Eu pairs at 4.89 Å, none of the bridged Eu–Eu pairs at 5.01 Å and 2/3 of the Eu–Eu pairs at 5.50 Å", "energy_meV_per_magnetic_atom": 1.1}, {"order": "spins opposed in all of the Eu–Eu pairs at 4.89 Å, none of the bridged Eu–Eu pairs at 5.01 Å and all of the Eu–Eu pairs at 5.50 Å", "energy_meV_per_magnetic_atom": 1.7}]}, "structure": {"cell": {"a": 5.005, "c": 12.415}, "sites": [["Li", "6c", 0.0721, 0.4071, 0.4208], ["Eu", "3a", 0.4186, 0, "1/3"], ["Si", "3b", 0.2786, 0, "5/6"], ["O", "6c", 0.035, 0.4869, 0.0601], ["O", "6c", 0.0674, 0.7596, 0.4965]], "relaxed_in": "r²SCAN", "starting_structure": "a calculated one from the Materials Project"}, "ground_state": {"method": "r²SCAN", "program": "dft", "energy_above_hull_meV_per_atom": 0}, "notes_on_the_results": {"notes": ["By their coarse meshes of k-points, the list's energies can be several meV off.", "The pairs that O bridges at over 140° are Eu–O–Eu at 4.89 Å (141°) and 5.01 Å (142°).", "This is the lowest state found from seven collinear starts. The list's distances and energies, per Eu, are from rougher runs with fewer k-points, on the structure relaxed from parallel spins. With the full k-points, and relaxed only where that promised a gain, the best other state lies 1.1 meV per Eu higher. The list leaves out further states, from +2.3 up."]}}